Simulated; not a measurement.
{"formula": "Sc4Pt2Ag", "space_group": "R-3m", "property": "plasma frequency and Fermi velocity", "method": {"name": "r²SCAN", "program": "The DFT code and BoltzTraP2 26.3.1", "known_error": "In our tests on 28 metals, its plasma frequencies missed the measured ones by 13% in the median and were mostly too high, most of all in the magnets Fe and FeSn, at 1.7 and 2.6 times the measured."}, "notes": ["BoltzTraP2 interpolated the bands from 144 irreducible k-points. The sums over the Fermi surface are at 300 K, without spin–orbit coupling. The plasma frequency is Drude's, unscreened. All electrons are taken to have one mean free path λ, which isn't calculated. Correlations that make electrons heavier are left out."], "values": {"plasma_frequency_eV": 3.27, "rms_fermi_velocity_1e5_m_per_s": 3.35, "resistivity_times_mean_free_path_1e-16_ohm_m2": 16.6, "lowest_plasma_frequency_eV": 3.22, "highest_plasma_frequency_eV": 3.29, "resistivity_times_mean_free_path_along_best_axis_1e-16_ohm_m2": 16.2, "resistivity_times_mean_free_path_along_worst_axis_1e-16_ohm_m2": 16.8}, "structure": {"cell": {"a": 4.655, "c": 22.411}, "sites": [["Sc", "6c", 0, 0, 0.1292], ["Sc", "6c", 0, 0, 0.3806], ["Pt", "6c", 0, 0, 0.2514], ["Ag", "3a", 0, 0, 0]], "relaxed_in": "r²SCAN", "starting_structure": "a calculated one from the Alexandria database"}, "ground_state": {"method": "r²SCAN", "program": "dft", "energy_above_hull_meV_per_atom": 44, "magnetic_order": "none"}, "notes_on_the_results": {"notes": ["The plasma frequency is 3.29 eV in the ab plane and 3.22 along c, with a root mean square of 3.27. On their own k-mesh, these sums have 0.73 states per eV and atom at the Fermi level.", "The resistivity times λ is 16.8 × 10⁻¹⁶ Ω m² in the ab plane and 16.2 along c, with a harmonic mean of 16.6."]}, "run_times": {"this_property": ["r²SCAN single point with band energies, 2 runs (7 atoms, 392 k-points): 14 s (bands at 58 k-points) and 22 s (bands at 144 k-points) on 4 vCPUs (AMD EPYC).", "r²SCAN single point with band energies (7 atoms, 392 k-points, bands at 320 k-points): 11 s on 16 vCPUs (AMD EPYC).", "BoltzTraP2, band interpolation and Boltzmann transport, 2 runs (7 atoms): 4 s (5 bands, 58 irreducible k-points) and 5 s (6 bands, 144 irreducible k-points) on 4 vCPUs (AMD EPYC).", "Together these used 5.9 vCPU-minutes."]}}